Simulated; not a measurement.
{"material": "Al0.75Sc0.25N with Ga on 8.33% of the cation sites, as a (0001) film at -1% biaxial strain", "series": ["Al0.75Sc0.25N with 4 X on cation sites, in a cell of 48 formula units, as a film at -1% strain: the element X changes", "Al0.75Sc0.25N with 4 Ga on cation sites, in a cell of 48 formula units, as a film: the strain changes", "Al0.75Sc0.25N with n Ga on cation sites, in a cell of 48 formula units, as a film at -1% strain: the number n changes"], "method": "Plane-wave PAW DFT in our DFT code, with static nuclei, in a neutral periodic cell of 48 formula units, Al32Sc12Ga4N48. Structures were searched with the learned potential PET-MAD, which also proposed the steps, and relaxed on r²SCAN+rVV10's forces at the k-point (¼, ¼, ¼). Values in r²SCAN, PBEsol and LDA are each relaxed again in that functional, on its own lattice, and HSE06's are single points on the r²SCAN+rVV10 structures. Energies, gaps and charges are taken on four k-points that include Γ, after a search for lower electronic states, which also tries spin in the main method, and in the others if the gap is narrow. A gap is between the last filled and the first empty level there, a defect's included. The smooth cutoff is centred at 570 eV, or 510 eV in HSE06. The film is a bulk cell with no surfaces, whose plane is held at this strain from the same composition's stress-free wurtzite phase (positive is tensile). Its height is free. The cations are in one fixed quasi-random arrangement. Coordinations are Hoppe's effective ones, with their weighted bond lengths. The layered structure is the wurtzite's own cell, relaxed with each column's mean buckling held at zero, so it needn't be a minimum. Two cells' levels are lined up by the mean electrostatic potential at their N atoms. There is no vibrational, surface or interface energy.", "known_errors": ["The checks against measurements give mean differences, for r²SCAN+rVV10 unless another method is named. Our marks were set beforehand. A value's is in brackets, and changes between compositions or stresses have to be within 50% of their size, with 80% going the right way.", "The lattice constant a, against AlScN and GaScN films: 0.8% off on 13 values (mark 1%); the changes are 31% off; 9 of 9 go the right way. This met our marks.", "The ratio c/a, against AlScN, AlBN, GaScN and ZnMgO films: 0.9% off on 20 values (mark 1.5%); the changes are 33% off; 12 of 12 go the right way. This met our marks.", "The HSE06 gap, against AlScN, AlBN, AlYN and ZnMgO films: 12% off on 13 values (mark 10%); the changes are 39% off; 7 of 8 go the right way. This missed our marks.", "The dopant's share past which rock salt is lower than wurtzite, against where it first appears in films: 33% off on 4 values (mark 25%). This missed our marks. It's 49% against 35 to 40% in AlScN, 37% against 58% in ZnMgO, and 19% against 30% in AlCrN.", "Other dopants weren't checked, nor the effects of vacancies or strain.", "VASP's r²SCAN+rVV10 differs by 1% on 7 energies (of 339 meV per formula unit on average).", "In undoped crystals, on 33 energies (of 350 meV per formula unit on average), the differences from the RPA are 3% for r²SCAN+rVV10, 5% for r²SCAN, 9% for PBEsol, 6% for LDA and 4% for HSE06.", "A doped cell's stress-free phases are searched twice, the second time harder. So a lower form may remain.", "Another quasi-random arrangement of the dopants changed 36 energies between phases by 5% on average, and 27 meV per formula unit at most."], "energy_over_the_wurtzite_phase_meV_per_formula_unit": {"layered hexagonal (held flat)": {"r²SCAN+rVV10": 381.5, "r²SCAN": 388.5, "PBEsol": 339.5, "LDA": 342.1, "HSE06": 379.7, "methods_agree_on_the_sign": "yes"}}, "lowest_of_these": {"r²SCAN+rVV10": "wurtzite", "r²SCAN": "wurtzite", "PBEsol": "wurtzite", "LDA": "wurtzite", "HSE06": "wurtzite"}, "changes": {"from": "Al0.75Sc0.25N with Ga on 8.33% of the cation sites, as a (0001) film at 0% biaxial strain", "the layered hexagonal (held flat) phase's energy over the wurtzite phase's, in meV per formula unit": {"r²SCAN+rVV10": 74.0, "r²SCAN": 72.6, "PBEsol": 72.1, "LDA": 75.1, "HSE06": 72.8, "methods_agree_on_the_sign": "yes"}, "the wurtzite phase's gap, in eV": {"r²SCAN+rVV10": 0.15, "r²SCAN": 0.14, "PBEsol": 0.19, "LDA": 0.2, "HSE06": 0.15, "methods_agree_on_the_sign": "yes"}, "the wurtzite phase's last filled and first empty levels, in eV": {"HSE06": [-0.14, 0.01]}}, "phases": {"wurtzite": {"search": "PET-MAD relaxed 17 starts, of which 17 kept this phase, and r²SCAN+rVV10 refined 1.", "r²SCAN+rVV10": {"a_A": 3.191, "c_A": 5.075, "c_over_a": 1.59, "mean_u": 0.3852, "least_and_most_buckling_of_a_column_A": [0.39, 0.66], "volume_per_cation_site_A3": 22.38, "by_element": {"Al": {"coordination": 4.0, "bond_A": 1.894, "bader_charge_e": 2.5}, "Ga": {"coordination": 4.0, "bond_A": 1.949, "bader_charge_e": 1.64}, "Sc": {"coordination": 4.0, "bond_A": 2.063, "bader_charge_e": 1.88}, "N": {"coordination": 3.8, "bond_A": 1.926, "bader_charge_e": -2.27}}, "mean_stress_in_the_plane_GPa": -3.6}, "r²SCAN": {"a_A": 3.195, "c_A": 5.086}, "PBEsol": {"a_A": 3.197, "c_A": 5.074}, "LDA": {"a_A": 3.172, "c_A": 5.027}, "gap_eV": {"r²SCAN+rVV10": 4.09, "r²SCAN": 4.11, "PBEsol": 3.65, "LDA": 3.63, "HSE06": 4.97}}, "layered hexagonal (held flat)": {"r²SCAN+rVV10": {"a_A": 3.191, "c_A": 4.565, "c_over_a": 1.43, "mean_u": 0.5, "least_and_most_buckling_of_a_column_A": [0.0, 0.0], "volume_per_cation_site_A3": 20.13, "by_element": {"Al": {"coordination": 3.3, "bond_A": 1.818, "bader_charge_e": 2.52}, "Ga": {"coordination": 3.2, "bond_A": 1.837, "bader_charge_e": 1.7}, "Sc": {"coordination": 4.1, "bond_A": 2.018, "bader_charge_e": 1.85}, "N": {"coordination": 3.3, "bond_A": 1.855, "bader_charge_e": -2.28}}, "mean_stress_in_the_plane_GPa": -34.7}, "r²SCAN": {"a_A": 3.195, "c_A": 4.588}, "PBEsol": {"a_A": 3.197, "c_A": 4.546}, "LDA": {"a_A": 3.172, "c_A": 4.49}, "gap_eV": {"r²SCAN+rVV10": 2.17, "r²SCAN": 2.21, "PBEsol": 1.73, "LDA": 1.66, "HSE06": 2.95}, "last_filled_and_first_empty_levels'_shifts_from_the_wurtzite_phase_eV": {"HSE06": [1.56, -0.46]}}}, "r²SCAN+rVV10_structure_of_the_wurtzite_phase": {"cell_A": [[9.574, 0.0, 0.0], [0.0, 11.055, 0.0], [0.0, 0.0, 10.15]], "fractional_positions": {"Al": "0.9992 0.0038 0.9993; 0.1609 0.2510 0.0034; 0.9985 0.1632 0.2505; 0.1622 0.4121 0.2485; 0.9934 0.0014 0.5017; 0.1539 0.2528 0.4988; 0.9948 0.1667 0.7511; 0.9997 0.4991 0.9989; 0.1572 0.9209 0.2577; 0.9948 0.4984 0.5029; 0.1570 0.7532 0.5057; 0.9911 0.6658 0.7475; 0.1589 0.9192 0.7465; 0.3296 0.1730 0.2612; 0.5025 0.4095 0.2579; 0.5088 0.2485 0.4979; 0.3321 0.4964 0.0090; 0.5022 0.7495 0.9968; 0.5065 0.9214 0.2575; 0.5096 0.7516 0.5052; 0.5047 0.9141 0.7451; 0.8366 0.2466 0.9998; 0.6697 0.1613 0.2579; 0.6743 0.9978 0.5028; 0.8341 0.2486 0.5025; 0.6744 0.1630 0.7456; 0.8372 0.7496 0.9966; 0.8378 0.9200 0.2527; 0.6755 0.5019 0.5042; 0.8339 0.7513 0.5035; 0.6758 0.6720 0.7512; 0.8393 0.9159 0.7478", "Ga": "0.1587 0.4150 0.7543; 0.0010 0.6700 0.2545; 0.8368 0.4150 0.7523; 0.6674 0.5031 0.9988", "Sc": "0.1555 0.7504 0.9930; 0.3304 0.9991 0.0075; 0.5038 0.2525 0.0047; 0.3327 0.9962 0.4842; 0.3285 0.1643 0.7384; 0.5060 0.4165 0.7428; 0.3329 0.6722 0.2453; 0.3283 0.4966 0.4870; 0.3333 0.6693 0.7443; 0.6732 0.9953 0.9943; 0.8360 0.4126 0.2458; 0.6693 0.6721 0.2453", "N": "0.9999 0.0028 0.1890; 0.1622 0.2474 0.1928; 0.9956 0.1638 0.4386; 0.1449 0.4111 0.4332; 0.9974 0.0047 0.6888; 0.1467 0.2527 0.6844; 0.9995 0.1681 0.9404; 0.1652 0.4163 0.9489; 0.0127 0.5062 0.1839; 0.1588 0.7634 0.1953; 0.9969 0.6640 0.4480; 0.1455 0.9121 0.4420; 0.9987 0.5038 0.6895; 0.1482 0.7558 0.6949; 0.9834 0.6549 0.9322; 0.1555 0.9262 0.9320; 0.3315 0.0035 0.2242; 0.5020 0.2440 0.2111; 0.3295 0.1845 0.4501; 0.5183 0.4128 0.4461; 0.3325 0.9828 0.6908; 0.5149 0.2397 0.6837; 0.3225 0.1738 0.9439; 0.4960 0.4269 0.9452; 0.3339 0.4842 0.2023; 0.5008 0.7685 0.1813; 0.3328 0.6840 0.4563; 0.5199 0.9106 0.4420; 0.3225 0.4934 0.6871; 0.5175 0.7529 0.6899; 0.3403 0.6595 0.9565; 0.4981 0.9068 0.9301; 0.6696 0.0001 0.2009; 0.8324 0.2344 0.1870; 0.6722 0.1623 0.4449; 0.8335 0.4140 0.4510; 0.6725 0.9977 0.6935; 0.8343 0.2470 0.6895; 0.6794 0.1707 0.9307; 0.8372 0.4121 0.9497; 0.6546 0.4946 0.1900; 0.8450 0.7612 0.1833; 0.6709 0.6658 0.4495; 0.8351 0.9150 0.4418; 0.6812 0.5117 0.6907; 0.8351 0.7540 0.6899; 0.6699 0.6725 0.9425; 0.8505 0.9093 0.9340"}}, "run_times": ["one phase's search with PET-MAD, and its r²SCAN+rVV10 relaxations in our DFT code, 2 runs (96 atoms): 196 to 245 s each on 8 vCPUs (AMD EPYC).", "one phase's r²SCAN+rVV10 relaxations in our DFT code as a clamped film, with starts and steps from PET-MAD (96 atoms): 83 s on 8 vCPUs (AMD EPYC).", "one route's r²SCAN+rVV10 relaxations and elastic bands in our DFT code, with starts and steps from PET-MAD (96 atoms): 1,017 s on 8 vCPUs (Intel Xeon).", "r²SCAN+rVV10 single points in our DFT code, with a search for lower electronic states and Bader charges (96 atoms): 408 s on 8 vCPUs (AMD EPYC 9755).", "the phases, bands and saddle relaxed again in r²SCAN, in our DFT code, with steps from PET-MAD (96 atoms): 413 s on 8 vCPUs (AMD EPYC).", "r²SCAN single points in our DFT code, with a search for lower electronic states (96 atoms): 175 s on 8 vCPUs (AMD EPYC 9755).", "the phases, bands and saddle relaxed again in PBEsol, in our DFT code, with steps from PET-MAD (96 atoms): 598 s on 8 vCPUs (Intel Xeon).", "PBEsol single points in our DFT code, with a search for lower electronic states (96 atoms): 46 s on 8 vCPUs (AMD EPYC 9755).", "the phases, bands and saddle relaxed again in LDA, in our DFT code, with steps from PET-MAD (96 atoms): 646 s on 8 vCPUs (AMD EPYC).", "LDA single points in our DFT code, with a search for lower electronic states (96 atoms): 38 s on 8 vCPUs (AMD EPYC 9755).", "HSE06 single points in our DFT code, with a search for lower electronic states (96 atoms): 25 s on one H100."]}